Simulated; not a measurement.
{"series": "Crystals of Ti with 1 ligand bound by 1 N, 2 ligands bound by 5 C", "what_changes": "the ligands, or the crystal's form", "about": "These values are gathered from the members' own records, and the series may have further members that aren't given here. A pair of members is compared in the methods that have both. The methods disagree on it if two put it in opposite orders, each by more than any stated margin, and it's otherwise too close to tell if one is within that margin. Signs are counted likewise. A percentage is null where the mean size is within the margin. Agreement between methods doesn't show that they're right.", "quantities": [{"quantity": "the static energy of sublimation, in kJ/mol", "methods_and_checks": ["Plane-wave PAW DFT in VASP 6.6.1, at 520 eV, without spin–orbit coupling. rev-vdW-DF2 relaxed the crystal, with its cell and in its starting symmetry unless a mode at Γ proved clearly unstable, and the free molecule. r²SCAN-D4, r²SCAN+rVV10 and, in all but the dearest crystals, PBE0-D4 are single points on those structures. The compound is taken to stay this crystal and to evaporate whole: melting, other crystal forms, the loss of a ligand and decomposition weren't calculated, so a value doesn't show that it can be sublimed. In a check against measurements, rev-vdW-DF2 met our marks for enthalpies and temperatures, but missed our mark for changes between like compounds. They're mostly halides, carbonyls, cyclopentadienyls and β-diketonates, with no amide or alkoxide. Some vibrations, single points and gases' shapes were redone after its first scores. On 69 measured crystals the enthalpy's mean error was 13% in rev-vdW-DF2, 13% in r²SCAN-D4, 19% in r²SCAN+rVV10 and 11% in PBE0-D4, with biases of +8%, +3%, +17% and +3%. Part of that is the measurements', as two of one compound differ by 13% on average, in the 39 that have several. In rev-vdW-DF2 the change between 92 like pairs was off by 14 kJ/mol (81% of its mean size), with the right sign in 40 of the 53 changes of 10 kJ/mol or more. On 29, the kelvins at which a measured pressure is reached were off by 8%, 12%, 8% and 12%, in that order of methods, and the pressures by a mean 1.0, 1.6, 1.0 and 1.7 powers of ten. For the 16 metal-organics, hypothetical packings included, log10 of the calculated pressure over the measured one averaged +1.2, +1.9, +0.1 and +2.4, and 9 M(acac)3's entropies of sublimation were 12 to 20% too high, which r²SCAN+rVV10's high enthalpies offset. Hypothetical packings were off by 24% in 25 enthalpies and 15% in 6 temperatures, in rev-vdW-DF2. The worst temperature, ZrBr4's, was off by -44%."], "members": [{"member": "Ti(C5Me5)2(NH2) (C5Me5 is Cc1c(C)c(C)[c-](C)c1C; NH2 is [NH2-]) in P2_1/c, COD 2003366", "rev-vdW-DF2": 118.6, "r²SCAN-D4": 103.8, "r²SCAN+rVV10": 123.6, "PBE0-D4": 96.9}, {"member": "Ti(C12H21Si)2(NH2) (C12H21Si is Cc1c(C)c([Si](C)(C)C)[c-](C)c1C; NH2 is [NH2-]) in P-1, COD 4129351", "rev-vdW-DF2": 154.1, "r²SCAN-D4": 132.6, "r²SCAN+rVV10": 157.7, "PBE0-D4": 124.4}, {"member": "Ti(C11H21Si2)2(NH2) (C11H21Si2 is C[Si](C)(C)c1cc[c-]([Si](C)(C)C)c1; NH2 is [NH2-]) in P2_1/c, COD 2014133", "rev-vdW-DF2": 152.4, "r²SCAN-D4": 131.2, "r²SCAN+rVV10": 151.8, "PBE0-D4": 129.5}], "agreement": {"margin": 2.0, "all methods": {"on_each_member's_sign": {"agree": 3, "disagree": 0}, "on_each_pair's_order": {"agree": 2, "disagree": 1}}, "r²SCAN-D4 against rev-vdW-DF2": {"on_each_member's_sign": {"agree": 3, "disagree": 0}, "on_each_pair's_order": {"agree": 2, "disagree": 0, "too_close_to_tell": 1}, "mean_difference": -19.2, "mean_absolute_difference_as_percent_of_the_mean_size": 13.5, "mean_absolute_difference_in_changes_between_members_as_percent_of_their_mean_size": 18.9}, "r²SCAN+rVV10 against rev-vdW-DF2": {"on_each_member's_sign": {"agree": 3, "disagree": 0}, "on_each_pair's_order": {"agree": 2, "disagree": 0, "too_close_to_tell": 1}, "mean_difference": 2.67, "mean_absolute_difference_as_percent_of_the_mean_size": 2.2, "mean_absolute_difference_in_changes_between_members_as_percent_of_their_mean_size": 15.8}, "PBE0-D4 against rev-vdW-DF2": {"on_each_member's_sign": {"agree": 3, "disagree": 0}, "on_each_pair's_order": {"agree": 2, "disagree": 0, "too_close_to_tell": 1}, "mean_difference": -24.8, "mean_absolute_difference_as_percent_of_the_mean_size": 17.5, "mean_absolute_difference_in_changes_between_members_as_percent_of_their_mean_size": 22.5}}}]}